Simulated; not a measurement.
{"material": "amorphous Hf₂Tb₂O₇ on monolayer MoS₂", "family": "amorphous insulators on monolayer channels", "design": {"channel": "MoS2", "host": "Hf", "guest": "Tb", "share": 0.5, "nitrogen": 0}, "what": "one cell of amorphous Hf₂Tb₂O₇", "formula": "Hf18Tb18O63", "method": "Quenched from the melt with the learned potential PET-MAD, which also gave the vibrations, and relaxed with its cell in r²SCAN (our DFT code). The gap with vibrations is from one snapshot, so its difference from the gap at rest is noisy. A gap is at Γ. It passes over one filled level for every 20 anions, and up to as many empty ones that are spread over fewer than ten atoms. The optical permittivity is from r²SCAN in VASP.", "check_against_measurements": {"summary": "This method failed its check, against 20 barriers for holes by photoemission on MoS₂ and WS₂ of one or more layers. A change of insulator was 1.31 eV off (root mean square), where 0.5 was allowed and predicting no change gives 1.28. The values were 1.0 eV off, and the worst, one each of TiO₂ and ZnO, 2.5 eV. Three changes of channel on silica were 0.95 eV off, against 0.57. Six conduction edges by internal photoemission were from 0.4 eV too low to 1.4 eV too high. These figures are from before hydrogen was tethered to the anions in the melt. The channel's gap, which the barrier for electrons subtracts, is unchecked, as are the density, the permittivity and the bonds.", "properties": {}}, "known_limit": "Where our DFT code holds a lanthanide's 4f shell in the core, it uses pslibrary's PAW files with an added f projector. That projector was set by agreement with VASP, so a repeat in VASP isn't wholly independent.", "caveats": ["The learned potential treated Tb as Y. DFT has Tb with its 4f shell in the core, so the edges leave out any 4f levels.", "By our own rule, a cell is partly crystallised if its cations' strongest Bragg peak is over half a perfect crystal's. Glassy ones have 0.15 to 0.4 of it, and some lie between.", "The hybrid's gaps of these glasses can miss those of real films by about 2 eV either way. Silica's is 9.9 eV against a measured 8.9 (Afanas'ev and Stesmans, 2000)."], "quench_ps": 13.8, "partly_crystallised": true, "density_g_cm3": 8.596, "optical_permittivity_zz": 4.05, "gap_ev": {"r2scan": 4.439, "hse06": 5.473, "dielectric_dependent_pbe0": 6.189, "dielectric_dependent_pbe0_with_vibrations": 5.916}, "cations": {"Hf": {"anions_around": 5.889, "median_bond_angstrom": 2.083}, "Tb": {"anions_around": 7.0, "median_bond_angstrom": 2.34}}, "largest_force_left_ev_angstrom": 0.04, "structure_from_learned_potential": {"lattice_angstrom": [[11.098, 0.0, 0.0], [0.0, 11.098, 0.0], [0.0, 0.0, 11.098]], "sites_fractional": [["O", 0.4838, 0.1366, 0.0862], ["Hf", 0.6089, 0.783, 0.3732], ["Hf", 0.2162, 0.2984, 0.1143], ["Hf", 0.5068, 0.3089, 0.1505], ["O", 0.1869, 0.8885, 0.1972], ["O", 0.6037, 0.8931, 0.5302], ["O", 0.6673, 0.9575, 0.2546], ["Hf", 0.9324, 0.6947, 0.448], ["Hf", 0.8333, 0.0373, 0.9314], ["Tb", 0.82, 0.2092, 0.1725], ["O", 0.0071, 0.0763, 0.9185], ["O", 0.8866, 0.7679, 0.6088], ["Hf", 0.2812, 0.7837, 0.8394], ["Tb", 0.4495, 0.4682, 0.8867], ["O", 0.7428, 0.8743, 0.9787], ["O", 0.3382, 0.967, 0.8155], ["O", 0.7188, 0.1624, 1.0], ["O", 0.3568, 0.2985, 0.2529], ["Tb", 0.3326, 0.1798, 0.4198], ["O", 0.0143, 0.6423, 0.2761], ["Tb", 0.9461, 0.4869, 0.1449], ["Hf", 0.6659, 0.56, 0.1156], ["O", 0.7724, 0.4289, 0.7437], ["O", 0.6105, 0.9451, 0.7757], ["O", 0.6461, 0.2706, 0.2642], ["Tb", 0.0388, 0.9092, 0.638], ["O", 0.9347, 0.3441, 0.2787], ["Tb", 0.9121, 0.7386, 0.8939], ["O", 0.1055, 0.1822, 0.2003], ["Hf", 0.1602, 0.5192, 0.3659], ["O", 0.8833, 0.03, 0.1173], ["O", 0.0853, 0.3916, 0.7243], ["Tb", 0.4187, 0.7028, 0.145], ["O", 0.4576, 0.1129, 0.6109], ["O", 0.2547, 0.6618, 0.2631], ["O", 0.1134, 0.359, 0.9681], ["O", 0.3093, 0.8745, 0.5767], ["Hf", 0.734, 0.316, 0.8956], ["O", 0.0549, 0.6077, 0.0125], ["O", 0.1725, 0.346, 0.4419], ["O", 0.4513, 0.767, 0.7714], ["O", 0.2289, 0.1448, 0.9916], ["Tb", 0.2434, 0.8705, 0.3904], ["O", 0.8242, 0.0007, 0.5629], ["O", 0.0668, 0.8157, 0.4618], ["O", 0.4003, 0.3287, 0.5211], ["Hf", 0.7456, 0.8716, 0.666], ["O", 0.622, 0.7189, 0.1983], ["O", 0.7935, 0.7786, 0.3622], ["Hf", 0.9324, 0.4738, 0.6444], ["O", 0.9918, 0.8291, 0.0642], ["O", 0.3733, 0.3431, 0.0162], ["Tb", 0.1192, 0.2084, 0.8221], ["O", 0.1132, 0.8041, 0.7894], ["O", 0.8169, 0.5512, 0.5213], ["O", 0.8747, 0.9195, 0.7877], ["O", 0.8103, 0.6441, 0.0462], ["O", 0.4424, 0.8407, 0.2954], ["O", 0.3063, 0.2746, 0.7676], ["Hf", 0.1117, 0.5102, 0.873], ["O", 0.8393, 0.1554, 0.3766], ["O", 0.498, 0.504, 0.204], ["O", 0.2671, 0.738, 0.0117], ["O", 0.4838, 0.4688, 0.6974], ["O", 0.7056, 0.7177, 0.7733], ["Tb", 0.8117, 0.8365, 0.1623], ["Tb", 0.4668, 0.4832, 0.4023], ["Tb", 0.4028, 0.15, 0.8964], ["Tb", 0.7762, 0.3747, 0.4019], ["O", 0.8262, 0.1824, 0.7994], ["Hf", 0.8615, 0.1647, 0.6265], ["Tb", 0.09, 0.0223, 0.0875], ["O", 0.7646, 0.5056, 0.2496], ["Hf", 0.127, 0.7264, 0.141], ["O", 0.5322, 0.636, 0.9769], ["Hf", 0.5865, 0.801, 0.8998], ["O", 0.1824, 0.06, 0.4181], ["Hf", 0.5062, 0.9873, 0.1871], ["O", 0.3004, 0.5508, 0.4734], ["O", 0.4768, 0.0779, 0.3419], ["Hf", 0.5346, 0.2862, 0.6374], ["O", 0.9182, 0.3179, 0.5458], ["O", 0.9685, 0.5822, 0.7879], ["O", 0.0363, 0.1127, 0.6515], ["O", 0.486, 0.874, 0.0407], ["O", 0.6857, 0.204, 0.5752], ["O", 0.047, 0.5542, 0.5116], ["Tb", 0.6484, 0.5662, 0.6381], ["O", 0.6138, 0.4108, 0.5121], ["O", 0.5591, 0.2745, 0.8219], ["O", 0.6112, 0.4067, 0.0154], ["Tb", 0.6667, 0.074, 0.4273], ["Tb", 0.0394, 0.2077, 0.3899], ["Hf", 0.4462, 0.9397, 0.663], ["O", 0.1487, 0.4458, 0.1971], ["O", 0.8509, 0.361, 0.0259], ["O", 0.2702, 0.5711, 0.8141], ["O", 0.5621, 0.6458, 0.4692], ["Tb", 0.2662, 0.4257, 0.6278]]}, "structure_after_r2scan": {"lattice_angstrom": [[11.239, -0.201, 0.02], [-0.201, 11.244, 0.206], [0.02, 0.206, 10.832]], "sites_fractional": [["O", 0.4772, 0.1384, 0.0896], ["Hf", 0.6145, 0.7828, 0.3712], ["Hf", 0.2156, 0.3026, 0.1208], ["Hf", 0.5047, 0.3085, 0.1493], ["O", 0.203, 0.8927, 0.1893], ["O", 0.5925, 0.8863, 0.5274], ["O", 0.6577, 0.9632, 0.2605], ["Hf", 0.9421, 0.6987, 0.4492], ["Hf", 0.8337, 0.039, 0.9339], ["Tb", 0.8122, 0.2036, 0.1805], ["O", 0.0072, 0.0698, 0.9226], ["O", 0.9076, 0.7872, 0.6056], ["Hf", 0.2839, 0.796, 0.8286], ["Tb", 0.4456, 0.4821, 0.8895], ["O", 0.7459, 0.8751, 0.979], ["O", 0.3508, 0.9693, 0.8174], ["O", 0.715, 0.1535, 0.0035], ["O", 0.3582, 0.2995, 0.2564], ["Tb", 0.3208, 0.1749, 0.4224], ["O", 0.0148, 0.6397, 0.2738], ["Tb", 0.9456, 0.4848, 0.1411], ["Hf", 0.6703, 0.5617, 0.1094], ["O", 0.7667, 0.4289, 0.7467], ["O", 0.616, 0.9443, 0.7672], ["O", 0.6303, 0.2528, 0.2751], ["Tb", 0.08, 0.923, 0.6106], ["O", 0.9364, 0.3401, 0.2795], ["Tb", 0.9261, 0.7473, 0.8854], ["O", 0.1233, 0.1796, 0.2251], ["Hf", 0.1583, 0.5238, 0.3672], ["O", 0.8831, 0.0301, 0.1267], ["O", 0.0818, 0.3965, 0.728], ["Tb", 0.4225, 0.6965, 0.1409], ["O", 0.4716, 0.108, 0.585], ["O", 0.2542, 0.6643, 0.2608], ["O", 0.1067, 0.363, 0.9752], ["O", 0.3009, 0.8708, 0.5976], ["Hf", 0.7274, 0.3095, 0.8965], ["O", 0.0612, 0.6147, 0.0105], ["O", 0.1678, 0.3499, 0.4519], ["O", 0.4544, 0.7687, 0.7697], ["O", 0.2183, 0.1533, 0.9974], ["Tb", 0.268, 0.8729, 0.3834], ["O", 0.7936, 0.0105, 0.5522], ["O", 0.0854, 0.8097, 0.4454], ["O", 0.3979, 0.3252, 0.5198], ["Hf", 0.7585, 0.8695, 0.6595], ["O", 0.6333, 0.7146, 0.1962], ["O", 0.7986, 0.78, 0.3681], ["Hf", 0.9297, 0.4732, 0.6485], ["O", 0.9969, 0.8334, 0.0681], ["O", 0.3707, 0.343, 0.0141], ["Tb", 0.1062, 0.2142, 0.8239], ["O", 0.1145, 0.8132, 0.789], ["O", 0.8199, 0.5582, 0.5256], ["O", 0.8694, 0.9332, 0.783], ["O", 0.8182, 0.6448, 0.043], ["O", 0.4509, 0.8219, 0.2917], ["O", 0.2922, 0.2575, 0.7572], ["Hf", 0.1108, 0.5136, 0.8731], ["O", 0.8294, 0.1645, 0.3875], ["O", 0.4979, 0.5023, 0.1954], ["O", 0.2731, 0.7389, 0.0048], ["O", 0.4824, 0.4622, 0.6989], ["O", 0.7089, 0.7193, 0.7707], ["Tb", 0.8171, 0.8326, 0.1634], ["Tb", 0.4651, 0.4823, 0.3992], ["Tb", 0.391, 0.1508, 0.8983], ["Tb", 0.773, 0.3683, 0.4086], ["O", 0.835, 0.1895, 0.8037], ["Hf", 0.853, 0.1603, 0.6257], ["Tb", 0.0884, 0.0271, 0.1017], ["O", 0.7607, 0.4902, 0.2431], ["Hf", 0.1326, 0.732, 0.1372], ["O", 0.5401, 0.6377, 0.9738], ["Hf", 0.5932, 0.8048, 0.8961], ["O", 0.1735, 0.0449, 0.4496], ["Hf", 0.5011, 0.9828, 0.1825], ["O", 0.3024, 0.5505, 0.4711], ["O", 0.4245, 0.0402, 0.3368], ["Hf", 0.5341, 0.2874, 0.6345], ["O", 0.9137, 0.321, 0.5529], ["O", 0.9689, 0.5842, 0.7876], ["O", 0.0267, 0.1192, 0.6341], ["O", 0.4929, 0.8717, 0.0381], ["O", 0.6863, 0.2178, 0.575], ["O", 0.0469, 0.5572, 0.5152], ["Tb", 0.6501, 0.5671, 0.6398], ["O", 0.6115, 0.416, 0.5117], ["O", 0.5557, 0.2607, 0.8204], ["O", 0.6107, 0.4061, 0.0112], ["Tb", 0.644, 0.0807, 0.4342], ["Tb", 0.0344, 0.211, 0.4074], ["Hf", 0.4582, 0.9368, 0.6574], ["O", 0.1521, 0.447, 0.2001], ["O", 0.8449, 0.3552, 0.0263], ["O", 0.2711, 0.564, 0.8119], ["O", 0.5647, 0.6426, 0.4674], ["Tb", 0.2654, 0.4224, 0.6299]]}, "run_times": ["r²SCAN and HSE06 on the channel in our DFT code, 2 runs (3 to 12 atoms): 8 to 30 s each on 16 vCPUs (AMD EPYC, Intel Xeon).", "melt, quench and vibrations of the glass with PET-MAD, 6 runs (99 atoms): 1,661 to 1,949 s each on 4 vCPUs (AMD EPYC).", "r²SCAN relaxation of the glass in our DFT code, 6 runs (99 atoms): 117 to 983 s each on 16 vCPUs (AMD EPYC, Intel Xeon).", "levels of the glass in our DFT code, once with HSE06 and twice with dielectric-dependent PBE0, 6 runs (99 atoms): 325 to 671 s each on 16 vCPUs (AMD EPYC, Intel Xeon).", "melt and quench of the film with PET-MAD, 16 runs (122 atoms): 697 to 2,411 s each on 4 vCPUs (AMD EPYC, Intel Xeon).", "relaxation of the sheet on the film with PET-MAD and D3, 16 runs (158 atoms): 283 to 1,664 s each on 4 vCPUs (AMD EPYC, Intel Xeon).", "r²SCAN+rVV10 relaxation of the stack in our DFT code, 16 runs (158 atoms): 76 to 209 s each on 16 vCPUs (AMD EPYC)."]}